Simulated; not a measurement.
{"formula": "BaAgP", "space_group": "P6_3/mmc", "property": "dielectric response", "method": {"name": "r²SCAN perturbation theory for the field, and r²SCAN+rVV10 finite displacements for the vibrations, at 0 K", "program": "dft", "known_error": "In our tests against measurements, in r²SCAN, electronic permittivities over 5, in transition metals' compounds, were typically 16% too high (12 crystals), and static ones from 20 to 40 were 16% off (20, mostly measured at room temperature)."}, "notes": ["In our tests on crystals that have gaps under 1.5 eV and no Pb or Bi, the electronic permittivity was up to 40% off.", "The indices and the reflectance, at normal incidence, hold well below the gap and above the vibrations, and the polarisability is by Clausius and Mossotti's relation. A single permittivity is a mean over directions, and the single index and the reflectance follow from the mean electronic permittivity. The principal indices are listed lowest first, and the birefringence is their spread.", "Tensors have x along a and y in the plane of a and b, and a Born tensor is that of the atom at its site's listed position, with a row for each direction of the field.", "The listed frequencies are harmonic, at Γ and transverse, with each degenerate set given once. Stability away from Γ wasn't calculated."], "caution": "The crystal's structure or ground state is in some doubt; see the notes after the results.", "values": {"static_permittivity": 21.0, "electronic_permittivity": 10.8, "ionic_permittivity": 10.2, "refractive_index": 3.28, "principal_refractive_indices": [2.8, 3.499, 3.499], "birefringence": 0.699, "reflectance_below_the_gap": 0.284, "electronic_polarisability_Å3_per_formula_unit": 14.1, "static_permittivity_tensor": [[20.3, 0, 0], [0, 20.3, 0], [0, 0, 22.5]], "electronic_permittivity_tensor": [[12.2, 0, 0], [0, 12.2, 0], [0, 0, 7.84]], "born_charges_e": [{"site": "Ba", "mean": 2.71, "tensor": [[2.46, 0, 0], [0, 2.46, 0], [0, 0, 3.21]]}, {"site": "Ag", "mean": 0.58, "tensor": [[1.02, 0, 0], [0, 1.02, 0], [0, 0, -0.31]]}, {"site": "P", "mean": -3.28, "tensor": [[-3.48, 0, 0], [0, -3.48, 0], [0, 0, -2.9]]}], "infrared_active_frequencies_cm-1": [101, 108, 124, 215], "permittivity_that_each_adds": [1.62, 0.17, 4.7, 3.73], "other_optical_frequencies_cm-1": [72, 76, 88, 132, 183, 226], "highest_polar_longitudinal_frequency_cm-1": 261}, "structure": {"cell": {"a": 4.483, "c": 8.865}, "sites": [["Ba", "2a", 0, 0, 0], ["Ag", "2c", "1/3", "2/3", 0.25], ["P", "2d", "1/3", "2/3", 0.75]], "relaxed_in": "r²SCAN+rVV10", "starting_structure": "a measured one from the Crystallography Open Database"}, "ground_state": {"method": "r²SCAN+rVV10", "program": "dft", "energy_above_hull_meV_per_atom": 0, "magnetic_order": "none"}, "notes_on_the_results": {"notes": ["Of the 10.2 that the ions add to the mean permittivity, 4.70 comes from the vibration at 124 cm⁻¹ (kinetic energy 67% P and 30% Ba), 3.73 from that at 215 cm⁻¹ (85% P and 13% Ag) and 1.62 from that at 101 cm⁻¹ (49% Ba and 47% Ag). The polar vibrations' mean frequency, weighted by what each adds and taken over inverse squares, is 135 cm⁻¹.", "The lowest optical vibration's kinetic energy is 100% Ba, and the highest one's 88% P and 12% Ag.", "The structure's symmetry forbids piezoelectricity.", "The remaining notes are on the crystal's structure and ground state.", "In r²SCAN+rVV10, a gap as narrow as this crystal's is often half the real one, or less."]}, "run_times": {"this_property": ["r²SCAN+rVV10 finite-difference Γ-point phonons with their ground state (6 atoms, 196 k-points): 96 s on 16 vCPUs (Intel Xeon).", "r²SCAN DFPT permittivity and Born charges with their ground state (6 atoms, 196 k-points, 2,400-point k-mesh for the field's response in a reduced basis): 5.0 min on 4 vCPUs (AMD EPYC).", "Together these used 46 vCPU-minutes."]}}